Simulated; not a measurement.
{"formula": "ZnNiP2O7", "space_group": "P-1", "property": "magnetic ordering temperature, exchange couplings and magnons", "method": {"name": "r²SCAN+U (U = 2.4 eV on Ni) fit to collinear orders' energies, with a classical Monte Carlo", "program": "The DFT code and UppASD 6.0.2", "known_error": "On oxides and fluorides with a U it was mostly too low, and came within a quarter of the measured ordering temperature for 7 of 9 in our first test but only 1 of 11 in a second, where it gave 0.1 to 2 times the measured one, and it was far too high for a ferromagnetic iodide."}, "notes": ["The couplings are from the energies of collinear orders, with the relaxed crystal held. 16 runs were made, in cells of up to 44 atoms. The k-meshes have 24 to 48 points.", "The magnons are from linear spin-wave theory without anisotropy.", "The Curie–Weiss temperature is much rougher than an ordering temperature, and can have the wrong sign where couplings compete.", "A coupling's neighbours are the number of such pairs that an atom of its first site has, on average.", "With the same couplings, quantum spins S would have mean-field and Curie–Weiss temperatures (S + 1)/S times as large as these classical ones.", "With a U the couplings and magnons may still be too strong. Classical spins order too low, which can hide that in the temperature.", "The remaining notes are on the crystal's structure and ground state.", "In our tests on oxides of divalent Mn or Ni, the gap in r²SCAN with a U was mostly too narrow, by up to 1.8 eV.", "r²SCAN+U can choose the wrong magnetic order, or give one to a crystal that really has none."], "caution": "The crystal's structure or ground state is in some doubt; see the notes after the results.", "structure": {"cell": {"a": 6.115, "b": 6.356, "c": 6.639, "alpha": 67.75, "beta": 79.3, "gamma": 80.77}, "sites": [["Zn", "2i", 0.0584, 0.2224, 0.2799], ["Ni", "2i", 0.3496, 0.4036, 0.7256], ["P", "2i", 0.1459, 0.7097, 0.2684], ["P", "2i", 0.411, 0.859, 0.8268], ["O", "2i", 0.0125, 0.4203, 0.7844], ["O", "2i", 0.0267, 0.8692, 0.3862], ["O", "2i", 0.2553, 0.8814, 0.045], ["O", "2i", 0.2798, 0.7175, 0.7578], ["O", "2i", 0.3278, 0.5419, 0.3865], ["O", "2i", 0.3642, 0.2678, 0.0968], ["O", "2i", 0.4255, 0.102, 0.6785]], "relaxed_in": "r²SCAN+U (U = 2.4 eV on Ni)", "starting_structure": "a calculated one from the Materials Project"}, "values": {"neel_temperature_K": 9.0, "mean_field_temperature_K": 17, "curie_weiss_temperature_K": -1.9, "model_keeps_the_order": true, "magnon_bandwidth_meV": 6.3, "fastest_magnon_speed_km_per_s": 1.7, "slowest_magnon_speed_km_per_s": 0.58, "mean_spins_with_what_they_induce_μB": {"Ni": 2.0}, "chief_couplings": [{"pair": "Ni–Ni", "distance_Å": 3.12, "neighbours": 1, "spins": "parallel", "J_meV": 1.88}, {"pair": "Ni–Ni", "distance_Å": 4.98, "neighbours": 1, "spins": "parallel", "J_meV": 0.06}, {"pair": "Ni–Ni", "distance_Å": 5.32, "neighbours": 1, "spins": "opposed", "J_meV": -1.01}, {"pair": "Ni–Ni", "distance_Å": 5.39, "neighbours": 1, "spins": "opposed", "J_meV": -1.23}, {"pair": "Ni–Ni", "distance_Å": 6.36, "neighbours": 2, "spins": "opposed", "J_meV": -0.09}]}, "ground_state": {"method": "r²SCAN+U", "program": "dft", "energy_above_hull_meV_per_atom": 13, "magnetic_order": "antiferromagnetic"}, "notes_on_the_results": {"notes": ["They are fitted to E = −Σ J e·e over pairs of unit vectors, so a positive J favours parallel spins. There are 7 couplings, out to 6.4 Å, which take in those of longer bonds. Of the couplings, 2 are too small to tell from none, and taken as none. The fit misses the energies by 0.01 meV per spin, where those energies span 4.3 meV per spin.", "All of one atom's couplings add up to: Ni +4.37 meV. In such a sum each counts as positive where it favours this order. In the model, parallel spins lie 2.4 meV per spin above this order, with the structure held.", "In the model this order is stable against every small turn, so no spiral, canting or other order lies lower.", "The remaining notes are on the crystal's structure and ground state.", "The crystal lies 13 meV per atom above another structure of this formula, one from the Materials Project in space group P2_1/c."]}, "run_times": {"this_property": ["r²SCAN+U single point, 16 runs (spin-polarised): from 11 s (22 atoms, 48 k-points) to 22 s (44 atoms, 24 k-points) on 16 vCPUs (AMD EPYC), summing to 4.3 min.", "UppASD, classical Heisenberg Monte Carlo temperature scan with the model's ground state and spin waves (4 spins and 12 couplings per cell, supercells of some thousands of spins): 16 s on 16 vCPUs (Intel Xeon).", "Together these used 73 vCPU-minutes."]}}